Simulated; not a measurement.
{"formula": "K3B5O8(OH)2", "space_group": "Fdd2", "property": "orbital make-up of the electronic states", "method": {"name": "r²SCAN, with Löwdin's projections of the states", "program": "our DFT code", "known_error": "In our tests on 61 crystals, our DFT code and VASP agreed within 0.05 eV on a centre and 1 point on a share nine times in ten, but another choice of orbitals often changes a share by 10 to 60% of itself, and typically moves a centre by 0.1 eV, or by 0.3 for an early metal's d and 0.7 for a metal's p."}, "notes": ["Our DFT code projects the states on free atoms' orbitals, made orthogonal by Löwdin's method, and our own script averages over energy, so counts and shares are approximate.", "A shell's centre is the mean energy of the middle 80% of its filled states, over all its element's atoms, and its marks are the means around their 10% and 90% points. Its count includes its share of the bonds, so a formally empty shell has one too.", "What a shell has below the lowest energy that is counted, as in the 2s bands of N, O and F, is left out, so its count can be short.", "Energies are from the valence-band top, and states are counted down to −12 eV, or −17 for K 3p. A shell may have gaps between its marks, so its centre is a mean and needn't be a level. Weight in a distant band can pull a mark far out, and the centre too.", "The shares of the highest filled and the lowest empty state are means over any states that are degenerate with them. Those within 0.3 eV can differ, since a flatter band nearby can outweigh that state.", "The remaining notes are on the crystal's structure and ground state.", "The gap in r²SCAN is typically 20 to 30% too narrow, by our tests."], "caution": "Some of these results are doubtful; see the notes after them.", "values": {"filled_shells": {"K 3p": {"electrons_per_atom": 6.0, "centre_eV": -11.09, "lower_mark_eV": -11.2, "upper_mark_eV": -11.0}, "H 1s": {"electrons_per_atom": 0.4, "centre_eV": -6.5, "lower_mark_eV": -8.1, "upper_mark_eV": -4.3}, "B 2p": {"electrons_per_atom": 1.1, "centre_eV": -4.57, "lower_mark_eV": -7.1, "upper_mark_eV": -2.0}, "O 2p": {"electrons_per_atom": 5.0, "centre_eV": -2.7, "lower_mark_eV": -7.0, "upper_mark_eV": -0.4}}, "shares_within_0.3_eV_of_the_valence_band_top_percent": {"O 2p": 96, "B 2p": 1, "the rest": 3}, "shares_within_0.3_eV_of_the_conduction_band_bottom_percent": {"O 2p": 2, "B 2p": 1, "the rest": 97}, "shares_of_the_highest_filled_state_percent": {"O 2p": 96, "B 2p": 2, "the rest": 3}, "shares_of_the_lowest_empty_state_percent": {"B 2p": 1, "the rest": 99}}, "structure": {"cell": {"a": 13.794, "b": 19.326, "c": 7.618}, "sites": [["K", "8a", 0, 0, 0], ["K", "16b", 0.0138, 0.2185, 0.0233], ["H", "16b", 0.1055, 0.36, 0.3301], ["B", "8a", 0, 0, 0.4933], ["B", "16b", 0.0468, 0.3818, 0.0916], ["B", "16b", 0.0689, 0.1077, 0.3546], ["O", "16b", 0.0043, 0.1477, 0.4546], ["O", "16b", 0.0531, 0.4516, 0.1101], ["O", "16b", 0.0693, 0.0371, 0.3804], ["O", "16b", 0.0889, 0.3366, 0.2066], ["O", "16b", 0.123, 0.39, 0.4909]], "relaxed_in": "r²SCAN", "starting_structure": "a calculated one from the Open Quantum Materials Database"}, "ground_state": {"method": "r²SCAN", "program": "our DFT code", "energy_above_hull_meV_per_atom": 3, "magnetic_order": "none"}, "notes_on_the_results": {"notes": ["The highest energy at which K 3p holds most of the states is −10.90 eV, and the next band begins 2.65 eV above that.", "The rest of the states lies in shells that aren't named, such as most elements' outer s, or in no orbital, as between the atoms. At the conduction-band bottom it is so large that the named shells are a poor description. Most metals' empty p shells aren't projected on, so their neighbours' counts and shares take in part of that weight."]}, "run_times": {"this_property": ["Our DFT code, r²SCAN single point with density of states (40 atoms, 4×4×4 k-mesh, 9×9×9 k-mesh for the density of states): 4.6 min on 16 vCPUs (Intel Xeon)."]}}